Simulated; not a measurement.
{"formula": "CsHgNiCl6", "space_group": "C2", "property": "refractive index and optical absorption", "method": {"name": "r²SCAN+U+rVV10 by independent particles, moved to HSE06's gap, without excitons, local fields, phonons or spin–orbit coupling", "program": "dft", "known_error": "We have no test on magnets, and in our tests on 54 other crystals with direct gaps over 1.2 eV, it missed the refractive index measured below the gap by 3% on average."}, "notes": ["Spin–orbit coupling, which is left out, may change the gap and this spectrum.", "HSE06 can hold up moments and open a false gap in a compound that is really a metal, as many with one d electron or a mixed valence are.", "The onsets share the error of HSE06's gap. In our tests on 44 magnetic insulators of 3d metals, HSE06 missed the measured gap, mostly an edge of absorption, by 0.7 eV on average, and was usually too wide.", "The remaining notes are on the crystal's structure and ground state.", "The ground state's two gaps alone don't show whether spin–orbit coupling has inverted the bands.", "In our tests on five chlorides and bromides, the gap in r²SCAN with a U was up to 1.5 eV too narrow.", "r²SCAN+U+rVV10 can choose the wrong magnetic order, or give one to a crystal that really has none."], "caution": "Some of these results are doubtful; see the notes after them.", "values": {"refractive_index_at_long_wavelengths": 2.48, "electronic_permittivity": 6.13, "refractive_index_at_589_nm": 1.69, "refractive_index_at_589_nm_by_polarisation": {"at 46° from b": 1.46, "at 43° from a": 1.71, "at 44° from c": 1.9}, "birefringence_at_long_wavelengths": 1.22, "birefringence_at_589_nm": 0.432, "abbe_number": null, "onset_of_direct_absorption_at_1_per_μm_eV": 0.84, "onset_above_band_gap_eV": 0.07, "onset_of_direct_absorption_at_10_per_μm_eV": 0.91, "direct_absorption_at_589_nm_per_μm": 7.3, "efficiency_of_an_ideal_solar_cell_0.5_μm_thick_by_direct_absorption_percent": 22.9}, "structure": {"cell": {"a": 6.715, "b": 10.731, "c": 7.775, "beta": 92.65}, "sites": [["Cs", "2a", 0, 0, 0], ["Hg", "2b", 0, 0.6797, 0.5], ["Ni", "2b", 0, 0.336, 0.5], ["Cl", "4c", 0.1303, 0.4976, 0.6824], ["Cl", "4c", 0.1626, 0.1987, 0.6931], ["Cl", "4c", 0.2055, 0.8335, 0.6754]], "relaxed_in": "r²SCAN+U+rVV10 (U = 2.4 eV on Ni)", "starting_structure": "a calculated one from the Alexandria database"}, "ground_state": {"method": "r²SCAN+U+rVV10", "program": "dft", "energy_above_hull_meV_per_atom": 130, "magnetic_order": "antiferromagnetic", "kind_of_order_is_decided_in_this_method": false}, "notes_on_the_results": {"notes": ["Every transition is moved up by 0.49 eV, which makes the least direct gap 0.84 eV, as in HSE06. The band gap in HSE06 is 0.77 eV, and without phonons nothing is absorbed between the two.", "The transition across r²SCAN+U+rVV10's least direct gap is weak: its Kane energy 2|p|²/m is 0.01 eV, as a mean over polarisations. No transition at that point up to 3.0 eV higher has a mean Kane energy of 1 eV. But absorption is strong just above that gap, so the transition across the least direct gap doesn't describe the edge.", "The polarisations' onsets lie close together: their spread, from where one reaches 1 per μm to where all do, is 0.01 eV.", "Up to 8 eV, the mean ε₂, smoothed, has 5 peaks, of which the lowest in energy and the most prominent are 7.2 at 0.9 eV, 7.2 at 1.4 eV, 2.6 at 2.5 eV and 2.5 at 6.2 eV.", "Light of 589 nm lies above the direct gap, so the index there is the real part of a complex one, which we haven't tested and which can change fast with the wavelength. The mean index rises by 0.2811 from 656 to 486 nm, for an Abbe number of 2.5, which doesn't count, since the crystal absorbs at or near those wavelengths.", "Sunlight (AM1.5G) offers 56.4 mA/cm² above the band gap of 0.77 eV, of which a film 500 nm thick on a mirror, with no reflection at its front, absorbs 51.2. With only the radiative loss of a perfect absorber with that gap, a film's efficiency would be 22.9%. That is as uncertain as the absorption near the edge.", "The shift exceeds the gap that it corrects, so the strength of the absorption near the edge is uncertain. Where that absorption is strong, the index is uncertain too, even at long wavelengths. In a magnet one shift for all transitions is crude, and those within an ion's own shell, which colour many such crystals, are missing. If p, d or f levels of Hg form a band edge, spin–orbit coupling mixes them, which can brighten a weak or forbidden transition, though not one that parity forbids.", "The remaining notes are on the crystal's structure and ground state.", "The magnetic order is undecided, since the lowest states are too close to rank with confidence.", "The gap depends on the order: in r²SCAN+U+rVV10 and on the same k-points, another state, with a net moment of 1.0 μB per formula unit, has a gap that is 0.11 eV narrower."]}, "run_times": {"this_property": ["HSE06 single point with band energies, 3 runs (18 atoms, 12 k-points, spin-polarised): from 7.6 min (bands at 1 k-point) to 15 min (bands at 14 k-points) on 32 vCPUs, summing to 33 min.", "PBEsol+U single point, 2 runs (18 atoms, 6 k-points, spin-polarised): 21 to 35 s each on 4 vCPUs (AMD EPYC).", "PBEsol+U search for the lowest filling of the orbitals (18 atoms, 6 k-points, spin-polarised, light settings): 28 s on 4 vCPUs (AMD EPYC).", "r²SCAN+U+rVV10 single point with independent-particle optics, 2 runs (18 atoms, 90 k-points, spin-polarised): 2.6 min (1 k-point for the optics, 34 empty bands) and 18 min (108 empty bands) on 16 vCPUs (AMD EPYC).", "Together these used 23 vCPU-hours."]}}